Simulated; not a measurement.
{"formula": "C24H31BN9Tl", "space_group": "R3m", "property": "orbital make-up of the electronic states", "method": {"name": "r²SCAN+rVV10, with Löwdin's projections of the states", "program": "our DFT code", "known_error": "In our tests on 61 crystals, our DFT code and VASP agreed within 0.05 eV on a centre and 1 point on a share nine times in ten, but another choice of orbitals often changes a share by 10 to 60% of itself, and typically moves a centre by 0.1 eV, or by 0.3 for an early metal's d and 0.7 for a metal's p."}, "notes": ["Our DFT code projects the states on free atoms' orbitals, made orthogonal by Löwdin's method, and our own script averages over energy, so counts and shares are approximate.", "A shell's centre is the mean energy of the middle 80% of its filled states, over all its element's atoms, and its marks are the means around their 10% and 90% points. Its count includes its share of the bonds, so a formally empty shell has one too.", "Energies are from the valence-band top, and states are counted down to −12 eV, or −17 for Tl 6s. A shell may have gaps between its marks, so its centre is a mean and needn't be a level. Weight in a distant band can pull a mark far out, and the centre too.", "The shares of the highest filled and the lowest empty state are means over any states that are degenerate with them. Those within 0.3 eV can differ, since a flatter band nearby can outweigh that state.", "The rest of the states lies in shells that aren't named, such as most elements' outer s, or in no orbital, as between the atoms.", "These states are calculated without spin–orbit coupling, which would split Tl 6p.", "The remaining notes are on the crystal's structure and ground state.", "In a crystal of molecules, the gap in r²SCAN+rVV10 was typically 35 to 45% narrower than by G₀W₀ in our tests."], "caution": "Some of these results are doubtful; see the notes after them.", "values": {"filled_shells": {"Tl 6s": {"electrons_per_atom": 1.9, "centre_eV": -2.48, "lower_mark_eV": -4.8, "upper_mark_eV": -0.6}, "Tl 6p": {"electrons_per_atom": 0.6, "centre_eV": -2.22, "lower_mark_eV": -5.9, "upper_mark_eV": -0.6}, "B 2p": {"electrons_per_atom": 1.8, "centre_eV": -4.68, "lower_mark_eV": -9.2, "upper_mark_eV": -2.3}, "C 2p": {"electrons_per_atom": 2.9, "centre_eV": -4.42, "lower_mark_eV": -9.4, "upper_mark_eV": -1.4}, "N 2p": {"electrons_per_atom": 3.4, "centre_eV": -3.78, "lower_mark_eV": -8.9, "upper_mark_eV": -0.7}, "H 1s": {"electrons_per_atom": 0.8, "centre_eV": -5.25, "lower_mark_eV": -11.7, "upper_mark_eV": -2.4}}, "shares_within_0.3_eV_of_the_valence_band_top_percent": {"C 2p": 56, "N 2p": 42, "H 1s": 2, "the rest": 1}, "shares_within_0.3_eV_of_the_conduction_band_bottom_percent": {"C 2p": 61, "N 2p": 31, "H 1s": 1, "Tl 6p": 1, "the rest": 6}, "shares_of_the_highest_filled_state_percent": {"C 2p": 59, "N 2p": 39, "H 1s": 2, "the rest": 1}, "shares_of_the_lowest_empty_state_percent": {"C 2p": 59, "N 2p": 31, "H 1s": 2, "the rest": 7}}, "structure": {"cell": {"a": 16.663, "c": 7.97}, "sites": [["Tl", "3a", 0, 0, -0.0076], ["B", "3a", 0, 0, 0.4485], ["C", "9b", 0.0864, 0.9136, 0.5033], ["C", "9b", 0.1133, 0.8867, 0.2409], ["C", "9b", 0.118, 0.882, 0.9261], ["C", "9b", 0.1273, 0.8727, 0.4123], ["C", "9b", 0.1449, 0.8551, 0.0907], ["C", "9b", 0.1721, 0.8279, 0.4805], ["C", "18c", 0.1007, 0.3514, 0.0964], ["N", "9b", 0.0512, 0.9488, 0.3944], ["N", "9b", 0.0673, 0.9327, 0.2331], ["N", "9b", 0.2091, 0.7909, 0.5379], ["H", "3a", 0, 0, 0.5993], ["H", "9b", 0.0805, 0.9195, 0.6368], ["H", "9b", 0.143, 0.857, 0.8231], ["H", "18c", 0.023, 0.3818, 0.7499], ["H", "18c", 0.0428, 0.1931, 0.9143], ["H", "18c", 0.1167, 0.3907, 0.2131], ["H", "18c", 0.128, 0.4009, -0.0072]], "relaxed_in": "r²SCAN+rVV10", "starting_structure": "a measured one from the Crystallography Open Database"}, "ground_state": {"method": "r²SCAN+rVV10", "program": "our DFT code", "energy_above_hull_meV_per_atom": 193, "magnetic_order": "none"}, "notes_on_the_results": {"notes": ["What a shell has below the lowest energy that is counted, as in the 2s bands of N, O and F, is left out, so its count can be short. That limit may run through a band here, so the marks and centres of H 1s may depend on it."]}, "run_times": {"this_property": ["Our DFT code, r²SCAN+rVV10 single point with density of states (66 atoms, 4×4×4 k-mesh, 8×8×8 k-mesh for the density of states): 2.5 min on 16 vCPUs (AMD EPYC)."]}}